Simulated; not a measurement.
{"formula": "CdAl4As4S", "space_group": "R3m", "property": "lattice thermal conductivity", "of": {"temperature_K": 300}, "method": {"name": "the phonons' Boltzmann equation with three-phonon, four-phonon and isotope scattering, and wave-like tunnelling between branches, on forces from r²SCAN", "program": "Our DFT code, phono3py 4.13 and FourPhonon 1.3, with our own scripts for the force constants", "known_error": "In our test of r²SCAN near 300 K on 44 crystals that are bonded in three dimensions, it lay typically 13% above single crystals' measured values and 50% above polycrystals', and one in ten was off by a factor of 2."}, "notes": ["The crystal is taken as perfectly ordered, and any mixing of its elements on one kind of site, as in a solid solution, would usually lower the conductivity, and greatly if their masses differ widely.", "The conductivity is a mean over directions, for the perfect lattice as it is at 0 K, whether or not that survives to this temperature.", "The force constants were fitted to the forces in 142 randomly displaced supercells, with Born charges found by perturbation theory in our DFT code with r²SCAN.", "The strongest bonds set the cubic forces' share, which says little of a loosely held atom.", "The carriers' medians are weighted by the heat that each mode carries, and that of the free path needn't be the product of the other two. These medians follow whichever modes still carry the heat, so more scattering can raise them.", "The carriers' speed along a direction is only its part that way, and the figures that name no direction are of the mean.", "Branches are counted from the lowest at each wavevector.", "The phonons' mesh has 867 wavevectors, and a listed mode's share of the heat is that of all its equivalent wavevectors together. The modes nearest Γ also stand for the longer waves that the mesh misses, so their shares, and those of the lowest frequencies, depend on the mesh.", "The grains' walls are taken to scatter every phonon.", "Wavevectors q are in the reciprocal axes of the conventional cell.", "The remaining notes are on the crystal's structure and ground state.", "The gap in r²SCAN is typically 20 to 30% too narrow, by our tests."], "structure": {"cell": {"a": 4.029, "c": 49.662}, "sites": [["Cd", "3a", 0, 0, 0], ["Al", "3a", 0, 0, 0.1995], ["Al", "3a", 0, 0, 0.4012], ["Al", "3a", 0, 0, 0.5988], ["Al", "3a", 0, 0, 0.8002], ["As", "3a", 0, 0, 0.1498], ["As", "3a", 0, 0, 0.549], ["As", "3a", 0, 0, 0.7505], ["As", "3a", 0, 0, 0.948], ["S", "3a", 0, 0, 0.3555]], "relaxed_in": "r²SCAN", "starting_structure": "a calculated one, made by putting other elements into a structure from the Materials Project or the Crystallography Open Database and relaxing it with the learned potential PET-OMat"}, "values": {"conductivity_W_per_m_K": 20, "conductivity_by_axis_W_per_m_K": {"a": 25, "b": 25, "c": 8.6}, "isotopically_pure_conductivity_W_per_m_K": 20, "conductivity_in_100_nm_grains_W_per_m_K": 9.4, "lattice_thermal_diffusivity_mm2_per_s": 13, "isochoric_heat_capacity_MJ_per_m3_K": 1.58, "heat_carriers": {"median_free_path_nm": 92, "median_speed_km_per_s": 2.5, "median_lifetime_ps": 36, "percent_of_heat_capacity_that_carries_half_the_heat": 2.5}, "heat_carriers_along_the_best_direction": {"median_speed_km_per_s": 1.9, "median_lifetime_ps": 32, "percent_of_heat_capacity_that_carries_half_the_heat": 2.2}, "heat_carriers_along_the_worst_direction": {"median_speed_km_per_s": 2.3, "median_lifetime_ps": 130, "percent_of_heat_capacity_that_carries_half_the_heat": 0.15}, "frequency_below_which_heat_is_carried_cm-1": {"50%": 76, "90%": 130}, "percent_of_heat_by_frequency_cm-1": {"0 to 20": 11, "20 to 40": 14, "40 to 60": 16, "60 to 80": 12, "80 to 100": 18, "100 to 120": 16, "120 to 140": 6, "140 to 160": 3, "over 160": 5}, "percent_of_heat_by_branch": {"1": 12, "2": 14, "3": 7, "4": 9, "5": 11, "6": 7, "7 to 30": 39}, "modes_that_carry_the_most_heat": [{"branch": 1, "at": "q = (1/17, 0, 0)", "equivalent_wavevectors": 6, "frequency_cm-1": 16, "speed_km_per_s": 3.0, "lifetime_ps": 550, "percent_of_heat": 4.9}, {"branch": 2, "at": "q = (1/17, 0, 0)", "equivalent_wavevectors": 6, "frequency_cm-1": 18, "speed_km_per_s": 3.1, "lifetime_ps": 460, "percent_of_heat": 4.3}, {"branch": 3, "at": "q = (1/17, 0, 0)", "equivalent_wavevectors": 6, "frequency_cm-1": 32, "speed_km_per_s": 5.0, "lifetime_ps": 130, "percent_of_heat": 3.4}, {"branch": 5, "at": "q = (0, 0, 1)", "equivalent_wavevectors": 2, "frequency_cm-1": 41, "speed_km_per_s": 5.9, "lifetime_ps": 130, "percent_of_heat": 2.2}, {"branch": 5, "at": "q = (0, 1/17, 1)", "equivalent_wavevectors": 6, "frequency_cm-1": 49, "speed_km_per_s": 4.8, "lifetime_ps": 74, "percent_of_heat": 1.8}, {"branch": 2, "at": "q = (1/17, 0, 1)", "equivalent_wavevectors": 6, "frequency_cm-1": 28, "speed_km_per_s": 2.9, "lifetime_ps": 160, "percent_of_heat": 1.4}, {"branch": 1, "at": "q = (0, 1/17, 1)", "equivalent_wavevectors": 6, "frequency_cm-1": 21, "speed_km_per_s": 2.3, "lifetime_ps": 230, "percent_of_heat": 1.3}, {"branch": 2, "at": "q = (1/17, 1/17, 1)", "equivalent_wavevectors": 12, "frequency_cm-1": 36, "speed_km_per_s": 2.3, "lifetime_ps": 130, "percent_of_heat": 1.1}], "heat_capacity_weighted_anharmonic_linewidth_percent_of_frequency": 0.56, "cubic_forces_at_classical_thermal_displacements_percent_of_harmonic": 17, "four_phonon_percent_of_heat_carrying_phonons_scattering": 14, "tunnelling_percent_of_conductivity": 0}, "ground_state": {"method": "r²SCAN", "program": "our DFT code", "energy_above_hull_meV_per_atom": 0, "magnetic_order": "none"}, "repeats": [{"of": "the phonons' Boltzmann equation", "report": ["Lattice thermal conductivity at 300 K: 20.0 W/(m K), as a mean over directions. phono3py solved the phonons' Boltzmann equation with three-phonon and isotope scattering, and FourPhonon's rates of four-phonon scattering. The force constants were fitted to the forces of VASP's r²SCAN in 142 randomly displaced supercells, with Born charges found by perturbation theory in our DFT code with r²SCAN. VASP repeated the displaced supercells, on our DFT code's structure, and its restoring forces differ by 0.3%. The whole fit was made again, to its forces alone.", "It is 25.8 in the plane of a and b, and 8.59 along c.", "The heat capacity is 1.58 MJ/(m³ K). In displacements as large as classical thermal motion's, the cubic forces are 17% of the harmonic ones. The strongest bonds set that figure, which says little of a loosely held atom. Over all the modes, most of which carry little heat, the phonons' widths are on average 0.5% of their frequencies. Four-phonon collisions make 14% of the scattering of those that carry the heat.", "Half of the heat is carried by phonons below 75 cm⁻¹, and nine tenths below 129, in a spectrum that reaches 471 and whose widest gap runs from 277 to 325. Half is carried by free paths of over 95 nm, in modes that hold 2.5% of the heat capacity. Half is carried by phonons that are faster than 2.5 km/s, and half by those that live longer than 37 ps. These medians follow whichever modes still carry the heat, so more scattering can raise them. Those figures are of the mean over directions. In the worst one, half of the heat is carried by modes that hold 0.15% of the heat capacity, and the carriers' velocities have a median component that way of 2.4 km/s, and their lifetimes a median of 120 ps. In the best, those are 2.2%, 1.9 km/s and 33 ps.", "It would be 18% higher without four-phonon scattering, 1% higher with one isotope of each element, and 2% lower by relaxation times, which treat every collision as resisting the flow. Tunnelling between modes gives 1% of it, or 0.10 W/(m K), which is left out of the shares of the heat above. Our own correction for the longest sound waves, which phono3py's mesh samples poorly, gives 10% of it. In grains of 100 nm, whose walls scatter every phonon, it is 9.53 W/(m K), or 48% as much.", "Any Born charges are our DFT code's, and the same programs solved the Boltzmann equation for both."], "run_times": {"this_calculation": ["phono3py and FourPhonon, phonon Boltzmann transport with three-phonon scattering and randomly sampled four-phonon processes, after a fit of force constants to given forces (10 atoms, 867 three-phonon q-points): 3.8 min on 16 vCPUs (Intel Xeon)."]}}], "notes_on_the_results": {"notes": ["The conductivity would be 19% higher without four-phonon scattering, and 2% lower in the relaxation-time approximation.", "Our own correction for the longest sound waves, which phono3py's mesh samples poorly, gives 10% of the conductivity.", "A separate calculation of its harmonic spectrum, by frozen waves, found no imaginary mode at its own wavevectors."]}, "run_times": {"this_property": ["Our DFT code, r²SCAN single point, 114 runs: from 13 s (30 atoms, 8 k-points) to 33 s (50 atoms, 4 k-points) on 4 vCPUs (AMD EPYC), summing to 39 min.", "Our DFT code, r²SCAN single point, 32 runs: from 9 s (40 atoms, 8 k-points) to 35 s (50 atoms, 24 k-points) on 16 vCPUs (AMD EPYC), summing to 6.9 min.", "Our DFT code, r²SCAN DFPT permittivity and Born charges with their ground state (10 atoms, 100 k-points, 100-point k-mesh for the density and further k-points of its own for the field's response): 42 s on 16 vCPUs (AMD EPYC).", "phono3py and FourPhonon, phonon Boltzmann transport with three-phonon scattering and randomly sampled four-phonon processes, after a fit of force constants to given forces (10 atoms, 867 three-phonon q-points): 3.6 min on 16 vCPUs (Intel Xeon)."]}}